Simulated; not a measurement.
{"formula": "Cr3MnPd12", "space_group": "P4/mmm", "property": "Bader charges", "method": {"name": "r²SCAN, with Bader's analysis of the density", "program": "our DFT code", "known_error": "In our tests on over 100 crystals, our DFT code's and VASP's mean charges of an element differed by 0.01 e in the median, and by about 0.3 e at most, in perchlorates, where our DFT code's match a calculation with all the electrons."}, "notes": ["A Bader charge is not an oxidation state: in a salt it's usually smaller, and in an alloy it also counts how the atoms share the space.", "Our own script averages the atoms' charges, and gives any maximum of the density on a bond between two like atoms of a non-metal or metalloid to those atoms.", "Electrons between the atoms, as in an electride, count as an atom's unless the density has a maximum there.", "The remaining notes are on the crystal's structure and ground state.", "r²SCAN puts the magnetic metals Cr, Fe and Co too low in energy beside many of their compounds, so one that has been made can seem unstable, most of all where that element is among its competing phases.", "r²SCAN can give a metal moments that are too large, or that the real one lacks, and can choose the wrong order."], "structure": {"cell": {"a": 3.899, "c": 15.581}, "sites": [["Cr", "1a", 0, 0, 0], ["Cr", "2g", 0, 0, 0.2496], ["Mn", "1b", 0, 0, 0.5], ["Pd", "1c", 0.5, 0.5, 0], ["Pd", "1d", 0.5, 0.5, 0.5], ["Pd", "2h", 0.5, 0.5, 0.2496], ["Pd", "4i", 0, 0.5, 0.1249], ["Pd", "4i", 0, 0.5, 0.3745]], "relaxed_in": "r²SCAN", "starting_structure": "a calculated one from the Alexandria database"}, "values": {"mean_charges_e": {"Cr": 1.02, "Mn": 0.99, "Pd": -0.34}, "mean_basin_volumes_Å3": {"Cr": 10.7, "Mn": 10.8, "Pd": 16.2}}, "ground_state": {"method": "r²SCAN", "program": "our DFT code", "energy_above_hull_meV_per_atom": 5, "magnetic_order": "antiferromagnetic"}, "run_times": {"this_property": ["Our DFT code, r²SCAN single point with Bader charges (32 atoms, 324 k-points, spin-polarised): 4.8 min on 16 vCPUs (Intel Xeon)."]}}